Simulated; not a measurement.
{"formula": "Hg2GeO4", "space_group": "Fddd", "property": "point defect", "of": {"defect": "interstitial H"}, "method": {"name": "DD-RSH-CAM supercell at one k-point, with the atoms held where r²SCAN+rVV10 left them after a search in PBEsol, and corrected for its size", "program": "VASP 6.6.1, with our DFT code for the band gap and the permittivities, and pydefect 0.10.1 for the correction", "known_error": "Hydrogen's levels were 0.13 eV from measured ones on average in eight semiconductors."}, "notes": ["Charges from +1 to −1 were calculated, in a supercell of 56 atoms whose images lie 10.2 Å apart. There, at one mean-value k-point, away from Γ, VASP relaxed eleven defect structures with PBEsol, and then, with r²SCAN+rVV10, the best at each charge that the defect held. A relaxation stops, often at its first step in the second functional, once it is predicted to gain under 4 meV more in the first or 8 meV in the second, and that gain is counted. One that runs out of steps may have up to 50 meV left. The size correction (after Kumagai and Oba) uses a static permittivity of 8.8 to 14.6 by axis.", "VASP then ran DD-RSH-CAM on three of the defect's structures and on the perfect cell, with the atoms held. Those are the states that were stable in r²SCAN or might become so, and the hybrid hasn't tested any other charge. The valence-band top is the perfect cell's highest level, moved by r²SCAN's step from its k-point to the true top, and the gap of 3.2 eV is DD-RSH-CAM's by our DFT code. These values leave out spin–orbit coupling, which hardly changes the ground state's gap. DD-RSH-CAM's share of exact exchange falls from 100% at short range to 21% at long range, which is the inverse of the crystal's electronic permittivity, and is half way between at 0.4 Å.", "Only its likeliest places were calculated, so a lower one may have been missed. Only the nearest neighbours are listed, so longer bonds may be left out.", "The remaining notes are on the crystal's structure and ground state.", "The gap in r²SCAN+rVV10 is typically 20 to 30% too narrow, by our tests."], "caution": "Some of these results are doubtful; see the notes after them.", "structure": {"origin_choice": 2, "cell": {"a": 6.639, "b": 10.483, "c": 11.529}, "sites": [["Hg", "16f", 0.125, 0.4512, 0.125], ["Ge", "8a", 0.125, 0.125, 0.125], ["O", "32h", 0.0187, 0.268, 0.4584]], "relaxed_in": "r²SCAN+rVV10", "starting_structure": "a measured one from the Crystallography Open Database"}, "values": {"host_band_gap_eV": 3.17, "stable_charges": [1, 0], "transition_levels": [{"charges": "+1/0", "above_valence_band_eV": 3.13, "below_conduction_band_eV": 0.04, "kind": "shallow donor"}]}, "ground_state": {"method": "r²SCAN+rVV10", "program": "our DFT code", "energy_above_hull_meV_per_atom": 18, "magnetic_order": "none"}, "notes_on_the_results": {"notes": ["As the Fermi level rises through the gap, the defect's charge goes from +1 to 0. (+1/0) is shallow: no deeper state of its electron was found, and a hydrogen-like model with a calculated band mass of 0.4 free-electron masses binds it by roughly 0.045 eV. No negative state was found to be stable in the gap.", "Counting from the valence-band top, the study from r²SCAN+rVV10's energies, in HSE06's gap of 2.3 eV, has (+1/0) shallow, about 0.045 eV from the conduction-band bottom by a hydrogen-like model.", "At a charge of +1, it has 1 O at 1.04 Å.", "In DD-RSH-CAM some of the charge is in a band at a charge of 0, so that state is left out.", "These further numbers aren't settled. A state at a charge of 0 isn't counted, since some of the charge is in a band. If it is counted, then by DD-RSH-CAM's own states, at +1, 0 and −1, (+1/0) lies 0.52 eV inside the conduction band. The energy of so spread an electron depends on the cell. At its one k-point, the perfect crystal's lowest empty level lies 1.28 eV above the conduction-band bottom, and the electron gains up to 0.41 eV by exchange with itself.", "A shallow level's depth isn't the hybrid's own, since the model takes its mass and permittivity from the study in r²SCAN. In our tests on nine oxides of Zn, Cd or main-group metals, DD-RSH-CAM's gap was always wider than the measured one, by 0.7 eV on average. So this gap may be too wide, and levels may lie nearer one edge or both than is given.", "The remaining notes are on the crystal's structure and ground state.", "Learned potentials relaxed some other structures of this formula and put them higher, and DFT didn't calculate them, so one may still be lower."]}, "run_times": {"this_property": ["Our DFT code, r²SCAN DFPT permittivity and Born charges with their ground state (14 atoms, 5×5×5 k-mesh, further k-points of its own for the field's response): 54 s on 16 vCPUs (AMD EPYC).", "Our DFT code, RPA@r²SCAN dielectric matrix at one q-point with its ground state (14 atoms, 3 k-points, 837 empty bands, 150 eV screening cutoff): 23 s on 16 vCPUs (Intel Xeon).", "Our DFT code, DD-RSH-CAM single point (14 atoms, 105 k-points): 2.4 min on 16 vCPUs (Intel Xeon).", "Our DFT code, DD-RSH-CAM's screened stand-in single point with band energies (14 atoms, 105 k-points, bands at 3 k-points): 3.6 min on 16 vCPUs (Intel Xeon).", "Our DFT code, r²SCAN single point, 2 runs (14 atoms): 8 s (45 k-points) and 15 s (6×6×6 k-mesh) on 4 vCPUs (AMD EPYC).", "Our DFT code, r²SCAN single point with band energies, 3 runs (14 atoms): from 8 s (45 k-points, bands at 12 k-points) to 14 s (45 k-points, bands at 58 k-points) on 4 vCPUs (AMD EPYC), summing to 33 s.", "Our DFT code, HSE06 single point with band energies (14 atoms, 105 k-points, bands at 3 k-points): 2.0 min on 16 vCPUs (AMD EPYC).", "Our DFT code, r²SCAN DFPT Γ-point phonons, permittivity and Born charges with their ground state (14 atoms, 5×5×5 k-mesh, further k-points of its own for the field's response): 86 s on 16 vCPUs (AMD EPYC).", "pydefect, finite-size charge corrections, 13 runs: 2 to 3 s each on 4 vCPUs, summing to 28 s.", "Its runs, timed or not, include those on the perfect crystal, and the semilocal search for the defect's structures."]}}